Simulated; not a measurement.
{"material": "amorphous Al₀.₈Zr₀.₂O₁.₃₇N₀.₁₅ on GaN", "family": "amorphous insulators on GaN and silicon carbide", "design": {"channel": "GaN", "host": "Al", "guest": "Zr", "share": 0.2, "nitrogen": 0.1}, "what": "one cell of amorphous Al₀.₈Zr₀.₂O₁.₃₇N₀.₁₅", "formula": "Al37Zr9N7O63", "method": "Quenched from the melt with the learned potential PET-MAD, which also gave the vibrations, and relaxed with its cell in r²SCAN (our DFT code). The gap with vibrations is from one snapshot, so its difference from the gap at rest is noisy. A gap is at Γ. It passes over one filled level for every 20 anions, and up to as many empty ones that are spread over fewer than ten atoms. Our DFT code is version 0.2.0, and VASP is version 6.6.1, in our patched build r10. PET-MAD gives forces in two ways, as the gradient of its energy and by a quicker direct prediction, which needn't agree with it. This cell was quenched with the gradient, and the glasses in the method's own check against measurements with the direct forces. The optical permittivity is from r²SCAN in VASP.", "check_against_measurements": {"summary": "Barriers for holes were compared with 18 photoemission values from three groups, mostly of simple oxides on GaN. A change of insulator within one group's values was 0.63 eV off, against 1.03 eV for predicting no change, but among the metal oxides alone it was hardly better than predicting no change. Barriers for electrons failed the same check (1.6 eV off, no better than no change), and oxynitrides, the interface's own dipole and the other properties are unchecked.", "properties": {"barrier for holes": {"bar": "missed, with an error in a change of 0.63 eV, where 0.5 was allowed and predicting no change gives 1.03", "least_change_taken_as_resolved": "0.65 eV"}}, "failed": {"barrier for electrons": "an error in a change of 1.63 eV, against a bar of 0.50 and 1.60 for predicting no change"}}, "known_limit": "Against 12 measured cases on GaN and SiC, ten of this method's conduction edges were within about 0.8 eV, as often high as low. MgO's was about 3 eV too low, and that of an oxide of Al and Ti 1.5 eV too high. So a change in the barrier for electrons between insulators was no better than predicting none.", "caveats": ["By our own rule, a cell is partly crystallised if its cations' strongest Bragg peak is over half a perfect crystal's. Glassy ones have 0.15 to 0.4 of it, and some lie between.", "The hybrid's gaps of these glasses can miss those of real films by about 2 eV either way. Silica's is 9.9 eV against a measured 8.9 (Afanas'ev and Stesmans, 2000), and MgO's barriers on GaN are 2.3 eV for holes and 0.1 for electrons, against a measured 1.2 and 2.8 (Supardan and colleagues, 2019)."], "quench_ps": 14.1, "partly_crystallised": false, "density_g_cm3": 3.629, "optical_permittivity_zz": 3.298, "gap_ev": {"r2scan": 4.218, "hse06": 5.179, "dielectric_dependent_pbe0": 6.406, "dielectric_dependent_pbe0_with_vibrations": 6.308}, "cations": {"Al": {"anions_around": 4.486, "median_bond_angstrom": 1.823}, "Zr": {"anions_around": 6.667, "median_bond_angstrom": 2.126}}, "largest_force_left_ev_angstrom": 0.024, "structure_from_learned_potential": {"lattice_angstrom": [[11.029, 0.0, 0.0], [0.0, 11.029, 0.0], [0.0, 0.0, 11.029]], "sites_fractional": [["O", 0.8756, 0.2884, 0.1047], ["O", 0.238, 0.3119, 0.9294], ["N", 0.441, 0.8307, 0.551], ["O", 0.1107, 0.9313, 0.3568], ["O", 0.4766, 0.1194, 0.1609], ["O", 0.458, 0.1123, 0.5679], ["O", 0.9002, 0.6208, 0.491], ["Al", 0.3786, 0.3767, 0.8788], ["O", 0.681, 0.6908, 0.1776], ["O", 0.6897, 0.9905, 0.3049], ["O", 0.7838, 0.3233, 0.8558], ["N", 0.3766, 0.0138, 0.3354], ["O", 0.4721, 0.015, 0.8831], ["O", 0.9083, 0.1101, 0.9806], ["Al", 0.0565, 0.6488, 0.4722], ["O", 0.9712, 0.0787, 0.4797], ["Al", 0.1044, 0.7386, 0.9813], ["Al", 0.2265, 0.0417, 0.6936], ["O", 0.6387, 0.9843, 0.6603], ["Zr", 0.7993, 0.1137, 0.1364], ["O", 0.2983, 0.6448, 0.6657], ["Al", 0.3223, 0.1388, 0.2228], ["Zr", 0.1518, 0.472, 0.9936], ["Al", 0.7108, 0.8458, 0.2174], ["Al", 0.7883, 0.911, 0.6822], ["Zr", 0.7077, 0.3771, 0.7133], ["Al", 0.9344, 0.682, 0.2173], ["O", 0.9078, 0.0976, 0.281], ["O", 0.0966, 0.8971, 0.948], ["Al", 0.3864, 0.6744, 0.9336], ["Al", 0.2097, 0.5652, 0.7676], ["Al", 0.7203, 0.6439, 0.7813], ["O", 0.1893, 0.0866, 0.8534], ["O", 0.0104, 0.215, 0.8013], ["Zr", 0.9397, 0.1868, 0.6266], ["Zr", 0.9919, 0.0135, 0.8487], ["Al", 0.4151, 0.4824, 0.4059], ["O", 0.0704, 0.6744, 0.3129], ["N", 0.0861, 0.6218, 0.8624], ["O", 0.6086, 0.5299, 0.7529], ["Al", 0.9082, 0.4468, 0.4656], ["O", 0.6789, 0.2337, 0.2603], ["Al", 0.8168, 0.7527, 0.4528], ["N", 0.8604, 0.8909, 0.5264], ["O", 0.8477, 0.7937, 0.2963], ["Al", 0.8306, 0.805, 0.9812], ["O", 0.1232, 0.7708, 0.551], ["O", 0.537, 0.3965, 0.3342], ["O", 0.0683, 0.0031, 0.6733], ["Al", 0.6322, 0.6136, 0.0502], ["Al", 0.5273, 0.0081, 0.2606], ["Al", 0.3905, 0.9873, 0.493], ["Al", 0.6596, 0.2945, 0.4134], ["O", 0.2854, 0.7875, 0.9725], ["O", 0.7477, 0.4289, 0.4324], ["O", 0.7711, 0.9151, 0.0831], ["O", 0.3097, 0.9025, 0.7497], ["Al", 0.4519, 0.5614, 0.7013], ["O", 0.5775, 0.3002, 0.5588], ["O", 0.657, 0.1672, 0.0297], ["Al", 0.0349, 0.1832, 0.3702], ["Al", 0.9849, 0.5034, 0.7967], ["O", 0.4771, 0.7087, 0.8055], ["O", 0.2769, 0.5052, 0.3077], ["O", 0.8677, 0.3554, 0.6077], ["O", 0.8474, 0.0623, 0.7207], ["Al", 0.823, 0.0283, 0.4136], ["Al", 0.9397, 0.3914, 0.2065], ["O", 0.2762, 0.2018, 0.6853], ["O", 0.7246, 0.6817, 0.9395], ["O", 0.4776, 0.5629, 0.5398], ["O", 0.2436, 0.9685, 0.5494], ["O", 0.9537, 0.737, 0.0638], ["Al", 0.2077, 0.6382, 0.2449], ["O", 0.6249, 0.4689, 0.1147], ["Al", 0.1665, 0.2618, 0.7954], ["O", 0.9562, 0.3279, 0.3542], ["Al", 0.5618, 0.1556, 0.9018], ["N", 0.8638, 0.5333, 0.2366], ["O", 0.1794, 0.2064, 0.2962], ["Zr", 0.2838, 0.967, 0.9535], ["O", 0.1662, 0.629, 0.0935], ["O", 0.5407, 0.8623, 0.2026], ["O", 0.6094, 0.2054, 0.7566], ["Zr", 0.5466, 0.2951, 0.1428], ["O", 0.4765, 0.6339, 0.328], ["Al", 0.0543, 0.9307, 0.5111], ["O", 0.3531, 0.3006, 0.1863], ["N", 0.3217, 0.5307, 0.8963], ["Al", 0.5196, 0.7031, 0.4733], ["O", 0.2535, 0.0143, 0.132], ["Al", 0.4531, 0.733, 0.2043], ["O", 0.6856, 0.7776, 0.7057], ["O", 0.9897, 0.4127, 0.9332], ["O", 0.4848, 0.2906, 0.9551], ["O", 0.4161, 0.3949, 0.7226], ["O", 0.2991, 0.7714, 0.2434], ["Al", 0.242, 0.9233, 0.2753], ["Al", 0.6155, 0.1349, 0.6099], ["Al", 0.9055, 0.2729, 0.9431], ["Al", 0.2747, 0.8022, 0.6134], ["O", 0.8674, 0.8672, 0.8379], ["Al", 0.1677, 0.3819, 0.5609], ["O", 0.7364, 0.1521, 0.494], ["N", 0.1319, 0.422, 0.7219], ["Zr", 0.6859, 0.5385, 0.2932], ["O", 0.1002, 0.4049, 0.163], ["O", 0.3231, 0.3689, 0.4973], ["O", 0.4788, 0.663, 0.0609], ["Zr", 0.5103, 0.8778, 0.7336], ["Al", 0.2219, 0.3584, 0.256], ["O", 0.0793, 0.4918, 0.4856], ["O", 0.6713, 0.6947, 0.4301], ["Al", 0.4091, 0.2748, 0.6061], ["O", 0.8401, 0.5454, 0.7488], ["O", 0.0915, 0.2473, 0.5283]]}, "structure_after_r2scan": {"lattice_angstrom": [[10.985, 0.041, 0.167], [0.041, 10.943, -0.078], [0.167, -0.078, 11.136]], "sites_fractional": [["O", 0.876, 0.2885, 0.1072], ["O", 0.2368, 0.3122, 0.9272], ["N", 0.44, 0.8308, 0.5499], ["O", 0.1133, 0.9287, 0.3569], ["O", 0.4806, 0.117, 0.1613], ["O", 0.4557, 0.1103, 0.5695], ["O", 0.8965, 0.6193, 0.4901], ["Al", 0.3795, 0.3756, 0.8783], ["O", 0.6801, 0.689, 0.1775], ["O", 0.6898, 0.9891, 0.3071], ["O", 0.7794, 0.329, 0.8606], ["N", 0.3758, 0.0163, 0.3365], ["O", 0.4729, 0.0164, 0.8797], ["O", 0.9065, 0.1121, 0.9792], ["Al", 0.054, 0.6474, 0.4738], ["O", 0.9712, 0.078, 0.4778], ["Al", 0.1065, 0.7419, 0.9848], ["Al", 0.2242, 0.0433, 0.6932], ["O", 0.6382, 0.9839, 0.6558], ["Zr", 0.7994, 0.1134, 0.1398], ["O", 0.2992, 0.6451, 0.6683], ["Al", 0.3249, 0.139, 0.2224], ["Zr", 0.1499, 0.4739, 0.9943], ["Al", 0.7117, 0.8445, 0.2178], ["Al", 0.788, 0.9113, 0.6805], ["Zr", 0.7069, 0.3751, 0.7168], ["Al", 0.9373, 0.6817, 0.2166], ["O", 0.9096, 0.0967, 0.2799], ["O", 0.0954, 0.9006, 0.9494], ["Al", 0.3888, 0.6752, 0.9354], ["Al", 0.2109, 0.5658, 0.7706], ["Al", 0.7221, 0.6456, 0.7818], ["O", 0.1842, 0.0887, 0.852], ["O", 0.006, 0.218, 0.7997], ["Zr", 0.9399, 0.1838, 0.6279], ["Zr", 0.989, 0.014, 0.8477], ["Al", 0.4139, 0.4815, 0.4061], ["O", 0.0687, 0.6727, 0.3155], ["N", 0.0866, 0.6235, 0.8681], ["O", 0.61, 0.5325, 0.7493], ["Al", 0.9063, 0.4449, 0.4681], ["O", 0.6795, 0.2307, 0.2587], ["Al", 0.8157, 0.7524, 0.4508], ["N", 0.8626, 0.8898, 0.5255], ["O", 0.8467, 0.7937, 0.2957], ["Al", 0.8331, 0.8038, 0.9812], ["O", 0.1233, 0.7684, 0.5522], ["O", 0.537, 0.3937, 0.334], ["O", 0.0653, 0.0077, 0.6713], ["Al", 0.6361, 0.6104, 0.0506], ["Al", 0.5286, 0.0086, 0.2622], ["Al", 0.3891, 0.9864, 0.492], ["Al", 0.6586, 0.2927, 0.4121], ["O", 0.2845, 0.7895, 0.973], ["O", 0.7481, 0.4267, 0.4278], ["O", 0.7721, 0.9151, 0.0847], ["O", 0.3062, 0.9049, 0.7492], ["Al", 0.4534, 0.5619, 0.6991], ["O", 0.5747, 0.2987, 0.5574], ["O", 0.6605, 0.1673, 0.0266], ["Al", 0.0357, 0.1832, 0.3707], ["Al", 0.9858, 0.5061, 0.8013], ["O", 0.4758, 0.7107, 0.8043], ["O", 0.2767, 0.5055, 0.3086], ["O", 0.8631, 0.3522, 0.6058], ["O", 0.8438, 0.0615, 0.7243], ["Al", 0.8248, 0.0264, 0.4119], ["Al", 0.942, 0.3898, 0.2078], ["O", 0.2717, 0.2038, 0.6831], ["O", 0.7268, 0.6809, 0.9395], ["O", 0.4778, 0.5618, 0.5381], ["O", 0.2415, 0.9666, 0.5502], ["O", 0.9541, 0.7391, 0.0659], ["Al", 0.2082, 0.639, 0.2454], ["O", 0.6277, 0.4662, 0.115], ["Al", 0.1627, 0.2653, 0.7961], ["O", 0.9584, 0.3286, 0.3534], ["Al", 0.5658, 0.1555, 0.9009], ["N", 0.8646, 0.5337, 0.2332], ["O", 0.181, 0.2072, 0.2957], ["Zr", 0.2786, 0.9698, 0.952], ["O", 0.1654, 0.6315, 0.0967], ["O", 0.5422, 0.8618, 0.2045], ["O", 0.6131, 0.2044, 0.7547], ["Zr", 0.548, 0.2937, 0.1411], ["O", 0.4771, 0.6319, 0.3278], ["Al", 0.0567, 0.9302, 0.5101], ["O", 0.3548, 0.3007, 0.1837], ["N", 0.3216, 0.5316, 0.8973], ["Al", 0.5185, 0.702, 0.4713], ["O", 0.2565, 0.0139, 0.1328], ["Al", 0.4581, 0.7302, 0.2047], ["O", 0.6868, 0.78, 0.7093], ["O", 0.9877, 0.4143, 0.9356], ["O", 0.4854, 0.2911, 0.9548], ["O", 0.4176, 0.3944, 0.7227], ["O", 0.3027, 0.7699, 0.2426], ["Al", 0.2458, 0.9232, 0.2743], ["Al", 0.6137, 0.1351, 0.607], ["Al", 0.9003, 0.276, 0.9451], ["Al", 0.2739, 0.8012, 0.6145], ["O", 0.8703, 0.8647, 0.8383], ["Al", 0.1657, 0.382, 0.5629], ["O", 0.7349, 0.1503, 0.4909], ["N", 0.1306, 0.4246, 0.7236], ["Zr", 0.6874, 0.5364, 0.2924], ["O", 0.1023, 0.4044, 0.1626], ["O", 0.3227, 0.3702, 0.4991], ["O", 0.4809, 0.6609, 0.0598], ["Zr", 0.5086, 0.8796, 0.7313], ["Al", 0.2216, 0.3593, 0.2544], ["O", 0.0774, 0.4902, 0.4885], ["O", 0.6711, 0.6945, 0.4278], ["Al", 0.4071, 0.2761, 0.6045], ["O", 0.8441, 0.5472, 0.7489], ["O", 0.0897, 0.2477, 0.5276]]}, "run_times": ["r²SCAN and HSE06 on the channel's crystal in our DFT code (4 atoms): 11 s on 16 vCPUs (Intel Xeon).", "melt and quench of the insulator on the channel with PET-MAD, 10 runs (303 atoms): 665 to 1,702 s each on 16 vCPUs (AMD EPYC, Intel Xeon).", "r²SCAN relaxation of the stack in our DFT code, 10 runs (393 atoms): 339 to 525 s each on 16 vCPUs (AMD EPYC, Intel Xeon).", "melt, quench and vibrations of the glass with PET-MAD, on its energy's gradient, 6 runs (116 atoms): 3,473 to 4,675 s each on 4 vCPUs (AMD EPYC).", "r²SCAN relaxation of the glass in our DFT code, 6 runs (116 atoms): 71 to 213 s each on 16 vCPUs (AMD EPYC).", "levels of the glass in our DFT code, once with HSE06 and twice with dielectric-dependent PBE0, 6 runs (116 atoms): 131 to 172 s each on 16 vCPUs (AMD EPYC)."]}